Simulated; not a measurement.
{"formula": "BiSnSbO6", "space_group": "P312", "property": "point defect", "of": {"defect": "O vacancy"}, "method": {"name": "r²SCAN supercell at one k-point, searched from several starting structures in PBEsol, corrected for its size, and set against HSE06's band edges", "program": "VASP 6.6.1, with our DFT code for the band edges and the permittivity, and pydefect 0.10.1 for the correction", "known_error": "Seven anion vacancies' levels were 0.6 eV from measured ones on average; formation energies were 0.5 eV off for Schottky and Frenkel pairs, nearly all in halides, and a like calculation of neutral oxygen vacancies was 0.8 eV off."}, "notes": ["Charges from +2 to −2 were calculated, in a supercell of 72 atoms whose images lie 9.9 Å apart. There, at one mean-value k-point, away from Γ, VASP relaxed eleven defect structures with PBEsol, and then, with r²SCAN, the best at each charge that the defect held. A relaxation stops, often at its first step in the second functional, once it is predicted to gain under 4 meV more in the first or 8 meV in the second, and that gain is counted. One that runs out of steps may have up to 50 meV left. The size correction (after Kumagai and Oba) uses a static permittivity of 23 to 25 by axis.", "In such a compound of Bi, HSE06's gap may be too wide as well as too narrow, and the levels' depths err with it. The edges' error also passes into the formation energies of charged states, and of those with a shallow or localised carrier.", "The remaining notes are on the crystal's structure and ground state.", "With spin–orbit coupling a gap in r²SCAN is usually too narrow, so it needn't be nearer the real one than the gap without."], "caution": "Some of these results are doubtful; see the notes after them.", "values": {"host_band_gap_eV": 3.45, "stable_charges": [2, 0, -2], "further_charges_may_be_stable": true, "transition_levels": [{"charges": "+2/0", "above_valence_band_eV": 1.5, "below_conduction_band_eV": 1.94}, {"charges": "0/-2", "above_valence_band_eV": 2.99, "below_conduction_band_eV": 0.46}], "formation_energy_with_fermi_level_at_valence_band_top_eV": {"+2": -1.5, "+1": 0.17, "0": 1.51, "-1": 4.57, "-2": 7.5}, "formation_energy_with_fermi_level_in_mid_gap_eV": 1.51, "growth_for_these_energies": {"favours_the_defect": "most", "chemical_potentials_from_elements_at_0_K_eV": {"O": -2.2}, "in_equilibrium_with": ["the phases into which the crystal would decompose, in its place", "solid SnO₂ from the Materials Project", "solid BiSbO₄ from the Materials Project", "solid Sb₂O₃ from the Materials Project", "solid Bi₂Sn₂O₇ from OQMD"]}, "opposite_growth": {"chemical_potentials_from_elements_at_0_K_eV": {"O": -1.1}, "in_equilibrium_with": ["the phases into which the crystal would decompose, in its place", "O₂ gas at 1000 K and 1 bar"], "adds_to_formation_energy_eV": 1.1}, "capture_of_a_carrier": {"charge_before": 2, "captures": "electron", "zero_phonon_line_eV": 1.78, "relaxation_energy_eV": 1.2, "mean_phonon_energy_meV": 38, "huang_rhys_factor": 31.8, "classical_barrier_to_nonradiative_capture_eV": 0.07, "emission_peak_if_radiative_eV": null, "emission_width_at_300_K_eV": null}}, "structure": {"cell": {"a": 5.357, "c": 4.965}, "sites": [["Bi", "1a", 0, 0, 0], ["Sn", "1d", "1/3", "2/3", 0.5], ["Sb", "1f", "2/3", "1/3", 0.5], ["O", "6l", 0.3697, 0.01, 0.2791]], "relaxed_in": "r²SCAN", "starting_structure": "a calculated one, made by putting other elements into a structure from the Materials Project or the Crystallography Open Database and relaxing it with the learned potential PET-OMat"}, "ground_state": {"method": "r²SCAN", "program": "our DFT code", "energy_above_hull_meV_per_atom": 30, "magnetic_order": "none"}, "notes_on_the_results": {"notes": ["Aligned by the mean electrostatic potential, HSE06's valence-band top lies 0.48 eV below r²SCAN's, and its conduction-band bottom 0.21 eV above r²SCAN's, whose gap is 2.76 eV with the supercell's settings. These values leave out spin–orbit coupling, which narrows the ground state's gap by 0.39 eV. Unless it is said below, a deep level stays put while those edges move, so its depth changes by that edge's shift.", "The level (+2/0) takes more than one electron at once (negative U), and there the charge +1 lies 0.16 eV higher. The level (0/−2) takes more than one electron at once, but there the charge −1 lies 0.06 eV higher, so near that a negative U isn't shown.", "At a charge of +2, its nearest Sb (at first 1.99 Å away) moves about 0.3 Å outwards, its nearest Sn (at first 2.07 Å away) moves about 0.25 Å outwards, and its nearest Bi (at first 2.40 Å away) moves about 0.15 Å outwards. At a charge of 0, its nearest Sb (at first 1.99 Å away) moves about 0.2 Å inwards, its nearest Sn (at first 2.07 Å away) moves about 0.05 Å outwards, and its nearest Bi (at first 2.40 Å away) moves about 0.05 Å outwards. At a charge of −2, its nearest Sb (at first 1.99 Å away) moves about 0.1 Å inwards, its nearest Sn (at first 2.07 Å away) moves about 0.35 Å inwards, and its nearest Bi (at first 2.40 Å away) moves by under 0.05 Å on average.", "These energies put the crystal 30 meV per atom above its competing phases of other formulas, which is within the functional's error, so it is taken as level with them, which narrows the chemical potentials' range or fixes them.", "At a charge of +2 the defect can capture an electron from the conduction-band bottom, which frees 1.78 eV. The atoms then move, by 4.4 amu^½ Å in mass-weighted distance, and give 1.20 eV to phonons, so the emission peaks at 0.59 eV. Of that relaxation, 0.30 eV is the correction for the cell's size, mostly for the ions' polarisation beyond it. The motion and its forces are only those within the cell. By the forces that set off that motion, the phonons' mean energy is 38 meV, and so the Huang–Rhys factor is 32. That makes the band 0.50 eV wide at half its height in the cold, and 0.63 eV at 300 K. The two states' parabolas cross 0.07 eV up, which is the classical barrier to capture without light. Any error in HSE06's gap passes into these energies. This capture is at the level (+2/+1), 1.66 eV above the valence-band top and 1.78 eV below the conduction-band bottom. That isn't among the levels above, since the state at a charge of +1 misses being stable by 0.16 eV where it comes nearest. In that state, with one unpaired electron and 74% of the atoms' spin on one Sb and four O, its nearest Sb (at first 1.99 Å away) moves by under 0.05 Å on average, its nearest Sn (at first 2.07 Å away) moves about 0.2 Å outwards, and its nearest Bi (at first 2.40 Å away) moves about 0.1 Å outwards. Stiff modes rule the phonons' mean energy, so the Huang–Rhys factor is a lower bound. By these energies so much of what the capture frees goes to phonons that it would hardly give light, so its peak and width are only for information. In our tests in GaN, this method's emission peaks were 0.15 to 0.9 eV too low.", "O₂ is taken as no richer than at 1000 K and 1 bar, and all else is at 0 K. With the Fermi level less than 0.75 eV above the valence-band top its energy is below zero, so it would form until it had pushed the Fermi level back.", "Another form of this crystal is 1 meV per atom lower, so this one may be unstable to a distortion that this supercell can't hold.", "The remaining notes are on the crystal's structure and ground state.", "Without spin–orbit coupling, a wide gap in r²SCAN of an oxide of Bi is typically within about 10% of the measured edge of absorption."]}, "run_times": {"this_property": ["Our DFT code, r²SCAN single point (9 atoms, 96 k-points): 7 s on 4 vCPUs (AMD EPYC).", "Our DFT code, HSE06 single point with band energies (9 atoms, 96 k-points, bands at 2 k-points): 46 s on 16 vCPUs (Intel Xeon).", "Our DFT code, r²SCAN single point with band energies (9 atoms, 150 k-points, bands at 4 k-points): 14 s on 4 vCPUs (Intel Xeon).", "Our DFT code, r²SCAN DFPT Γ-point phonons, permittivity and Born charges with their ground state (9 atoms, 96 k-points, further k-points of its own for the field's response): 39 s on 16 vCPUs (Intel Xeon).", "pydefect, finite-size charge corrections, 15 runs: 2 to 3 s each on 4 vCPUs, summing to 34 s.", "Its runs, timed or not, include those on the perfect crystal, and any on an element, but not those behind its hull of competing phases."]}}